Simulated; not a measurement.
{"property": "adsorption energy", "adsorbate": "GeH4", "adsorbate_name": "germane", "adsorbate_formula": "H4Ge", "surface": "bare wurtzite ZnO(10-10)", "series": ["Adsorption of the hydrides of Ge, As, Se and Br on bare wurtzite ZnO(10-10), changing the element", "Adsorption of the compounds MH4 on bare wurtzite ZnO(10-10), changing the central atom M", "Adsorption of GeH4 on the bare nonpolar faces of hexagonal semiconductors, changing the compound", "Adsorption of GeH4 on bare oxides, changing the oxide", "Adsorption of GeH4 on wurtzite ZnO(10-10), changing how the surface is ended"], "definition": "The energy of the slab with one adsorbate, less those of the relaxed clean slab and the free adsorbate, so that a negative one means binding. It has no zero-point, thermal or spin–orbit term.", "method": "Plane-wave PAW DFT, with a dipole correction and Gaussian smearing of 0.01 eV, extrapolated to none. r²SCAN+rVV10 relaxed the slabs at a cutoff of 570 eV with the Γ point. rev-vdW-DF2, RPBE-D3, HSE06-D3 and ωB97M-V are self-consistent single points on those structures, at 510 eV (570 for ωB97M-V). D3 is the dftd3 library's, with zero damping for RPBE and Becke–Johnson damping for HSE06. The free adsorbate is in a box, at Γ. The DFT code's cutoffs are the middle of a smooth edge, and its single points have its search for lower electronic states. The slab's runs have no spin, and that with the adsorbate was tested for a magnetic state.", "slab": "The slab was cut from the bulk crystal, with 4 bilayers, of which the lowest 2 are held. Its back is bare and relaxed. Its cell has 64 Zn and 64 O, and one adsorbate on one side, which is 0.75 per nm².", "search": "The learned potential PET-MAD with D3 proposed poses from 80 starts and 48 further moves, and a second search proposed other sites for a product. DFT took a few steps in 10 trials, and went on to relax 5. The search was for the whole molecule, and didn't look for its reactions, whose products may lie much lower. Starts were put in contact, so a barrier may lie between the gas and a structure here.", "known_errors": "Against 25 measured energies of small molecules on bare MgO, TiO₂ and ZnO, r²SCAN+rVV10 passed our check. It missed them by 0.12 eV on average (20% of their mean), always binding too strongly, and changes between like cases by 0.08 eV (23%). The other methods' errors in the energies were 9% in rev-vdW-DF2, 17% in RPBE-D3, 24% in HSE06-D3 and 19% in ωB97M-V. None of those adsorbates had Ge, so this case counts as unchecked. In 76 adsorptions of molecules on silicon and, less often, its oxide and nitride, mostly weak ones, the mean differences from our values corrected to CCSD(T) were 8% (0.05 eV) for r²SCAN+rVV10, 10% for rev-vdW-DF2, 12% for ωB97M-V, 15% for RPBE-D3 and 17% for HSE06-D3. In 70 random cases, two searches that were at least as thorough as this one differed by over 0.05 eV in five (by up to 1.2 eV, or about 50%), and in a sixth only one of them found a minimum with the molecule whole. So a lower structure is missed in a few per cent or more. In 25 cases, 1.3 to 2 times the area moved the energy by 0.02 eV on average (1%), and 0.19 at most. In 27 cases on nine crystalline faces, a slab half as thick again moved it by 0.01 eV on average (1%) and 0.08 at most, but on rutile TiO₂(110) the thickness moved it by up to 0.3 eV (12%).", "adsorption_energy_eV": {"r²SCAN+rVV10": -0.54, "rev-vdW-DF2": -0.43, "RPBE-D3": -0.53, "HSE06-D3": -0.54, "ωB97M-V": -0.47}, "agreement": "The 5 functionals agree on the sign. They span 0.11 eV, or 20% of r²SCAN+rVV10's value.", "lower_product_from_another_start": {"about": "So in r²SCAN+rVV10 the whole adsorbate is at best metastable. The barrier to this wasn't calculated and may be high, and other products may lie lower.", "binding": "It is split into GeH3 (bonded to the surface's O) and H (bonded to the surface's Zn). Within the adsorbate 1 Ge–H bond opened.", "energy_from_the_same_zero_eV": {"r²SCAN+rVV10": -0.98, "rev-vdW-DF2": -0.85, "RPBE-D3": -0.96, "HSE06-D3": -0.98, "ωB97M-V": -0.97}}, "log10_of_the_desorption_rate_per_s": {"about": "Only an estimate, which takes the binding energy for the barrier. Its prefactor of 1e15 per second is assumed, and could be off by two or three powers of ten. Each 0.1 eV of error in the energy is about another, and r²SCAN+rVV10 mostly binds too strongly, so the true rate is probably higher, and may lie outside the range. A reaction may come first.", "150 °C": {"r²SCAN+rVV10": 9, "range_over_the_functionals": [9, 10]}, "300 °C": {"r²SCAN+rVV10": 10, "range_over_the_functionals": [10, 11]}}, "in_r²SCAN+rVV10": {"geometry": {"about": "A bond here is a distance within 0.4 Å of the sum of two covalent radii, or 0.3 Å with H, and a partial one within about 0.7 Å.", "binding": "Its H is near enough to the surface's Zn for a long or partial bond.", "bonds_to_the_surface": {"adsorbate H (which had bonds to 1 Ge) to surface Zn (which had bonds to 3 O)": {"ang": [2.04], "bond_index_ICOBI": [0.04]}}, "height_of_its_lowest_Ge_over_the_outermost_O_ang": 2.42, "its_most_changed_bonds_free_and_adsorbed_ang": {"Ge–H": [[1.519, 1.545], [1.519, 1.545], [1.52, 1.509], [1.519, 1.519]]}, "largest_move_in_the_slab_but_for_H_ang": {"Zn": 0.11}, "shortest_distance_to_its_periodic_images_ang": 8.27}, "parts_of_the_energy_eV": {"straining_the_slab": 0.05, "straining_the_adsorbate": 0.02, "joining_the_two_in_those_shapes": -0.61}, "rVV10's_term_within_the_whole_eV": -0.19, "bader_charges_e": {"net_on_the_adsorbate's_atoms": 0.08, "at_its_closest_bonds_before_and_after": {"adsorbate H (which had bonds to 1 Ge)": [-0.33, -0.36], "surface Zn (which had bonds to 3 O)": [1.25, 1.24]}}, "dipole_of_the_free_adsorbate_debye": 0.0, "shift_of_the_vacuum_level_on_adsorption_eV": -0.46, "vibrations": {"about": "Harmonic and unscaled. The slab is fixed. Modes against the surface are rough, and those under 100 cm⁻¹ aren't listed.", "free_per_cm": [2177, 2176, 2176, 2163, 942, 941, 822, 820, 820], "adsorbed_per_cm": [2228, 2172, 2024, 2015, 927, 890, 809, 803, 781, 357, 169, 147], "change_of_zero_point_energy_on_adsorption_eV": 0.03}, "structure": {"about": "In Å, from the slab's nearest atom, with z along the outward normal.", "cell_ang": [[12.903, 0.0, 0.0], [0.0, 10.392, 0.0], [0.0, 0.0, 26.0]], "adsorbate": ["Ge 1.58 -1.19 2.67", "H 1.57 -0.48 4.01", "H 2.82 -0.71 1.88", "H 0.34 -0.71 1.88", "H 1.58 -2.70 2.76"], "nearest_atoms_of_the_slab": ["Zn 0.00 0.00 0.00", "Zn 3.19 0.00 0.00", "O 1.59 -0.78 -0.76", "O 0.00 -3.35 0.25", "O -0.01 1.84 0.24", "O 3.20 1.84 0.24", "O 3.19 -3.34 0.25", "O -1.62 -0.78 -0.70", "O 4.81 -0.78 -0.70", "Zn 1.60 -2.74 -0.62", "Zn -1.63 -2.74 -0.57", "Zn 4.82 -2.74 -0.57"]}}, "orbital_levels_from_the_vacuum_eV": {"about": "A thin slab's edges differ from a thick crystal's, and may be those of either face. An empty level within 1.2 eV of the vacuum is left out.", "r²SCAN+rVV10": {"clean_slab_over_the_whole_zone": {"highest_filled": -5.9, "lowest_empty": -4.64}, "free_adsorbate": {"highest_filled": -8.66}, "with_the_adsorbate_on_the_mesh": {"highest_filled": -5.44, "lowest_empty": -4.17, "shares_of_those_on_the_adsorbate": [0.0, 0.01]}}, "HSE06": {"clean_slab_over_the_whole_zone": {"highest_filled": -6.7, "lowest_empty": -4.16}, "free_adsorbate": {"highest_filled": -9.25}, "with_the_adsorbate_on_the_mesh": {"highest_filled": -6.26, "lowest_empty": -3.7, "shares_of_those_on_the_adsorbate": [0.0, 0.01]}}}, "runs_below": "They are those on the slab with its adsorbate, and any that ran out of memory. The references' had like inputs, and are left out with their warnings. The first steps were stopped after six on purpose, which the DFT code can call a failure.", "run_times": ["search for poses with the learned potential PET-MAD-S 1.6.0 and D3 (133 atoms): 876 s on 16 vCPUs (Intel Xeon).", "r²SCAN+rVV10 first steps from several poses in the DFT code, 3 runs (133 atoms): 316 to 573 s each on 8 vCPUs (Intel Xeon).", "r²SCAN+rVV10 relaxation, 4 runs (133 atoms): 153 to 405 s each on 8 vCPUs (Intel Xeon).", "relaxations with a learned potential, and not DFT (133 atoms): 21 s on one shared H100.", "r²SCAN+rVV10 forces at displaced structures, for vibrations, in the DFT code (133 atoms): 1,103 s on 8 vCPUs (Intel Xeon).", "r²SCAN+rVV10 single point, 3 runs (133 atoms): 96 to 249 s each on 8 vCPUs (AMD EPYC, Intel Xeon).", "rev-vdW-DF2 and RPBE single points, 2 runs (133 atoms): 53 to 115 s each on 8 vCPUs (Intel Xeon).", "HSE06 single point, 2 runs (133 atoms): 354 to 439 s each on 8 vCPUs (AMD EPYC).", "ωB97M-V single point, 2 runs (133 atoms): 1,154 to 1,708 s each on 8 vCPUs (AMD EPYC)."]}